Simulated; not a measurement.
{"formula": "Bi3ScO6", "space_group": "R-3", "property": "point defect", "of": {"defect": "interstitial Sc"}, "method": {"name": "r²SCAN supercell at one k-point, searched from several starting structures in PBEsol, relaxed in VASP, given its energies by single points in our DFT code, corrected for its size, and set against HSE06's band edges", "program": "VASP 6.6.1 for the supercells' structures, with our DFT code for their energies, our DFT code for the band edges and the permittivity, and pydefect 0.10.1 for the correction", "known_error": "This sort of defect wasn't checked systematically, but donors' levels deeper than 0.1 eV were 0.4 eV from measured ones on average, and anion vacancies' 0.6 eV; formation energies were 0.5 eV off for Schottky and Frenkel pairs, nearly all in halides, and a like calculation of neutral oxygen vacancies was 0.8 eV off. All those tests but the oxygen vacancies' had VASP's energies for the supercells, and not our DFT code's. The cells weren't relaxed again in our DFT code, which would usually change the energies only slightly. A capture's relaxation and emission peak are more sensitive to that."}, "notes": ["Charges from +3 to +1 were calculated, in a supercell of 60 atoms whose images lie 10.2 Å apart. There, at one mean-value k-point, away from Γ, VASP relaxed eight defect structures with PBEsol, and then, with r²SCAN, the best at each charge that the defect held. A relaxation stops, often at its first step in the second functional, once it is predicted to gain under 4 meV more in the first or 8 meV in the second, and that gain is counted. One that runs out of steps may have up to 50 meV left. The size correction (after Kumagai and Oba) uses a static permittivity of 19 to 36 by axis.", "Where Sc has a partly filled d or f shell, its levels are less sure, since r²SCAN misplaces such a shell.", "Each charge's spin was chosen at a k-point that splits degenerate levels, and in PBEsol unless another came close there, so a higher one may be the true one. Only its likeliest places were calculated, so a lower one may have been missed. Only the nearest neighbours are listed, so longer bonds may be left out. In such a compound of Bi, HSE06's gap may be too wide as well as too narrow, and the levels' depths err with it. The edges' error also passes into the formation energies of charged states, and of those with a shallow or localised carrier.", "The remaining notes are on the crystal's structure and ground state.", "With spin–orbit coupling a gap in r²SCAN is usually too narrow, so it needn't be nearer the real one than the gap without."], "caution": "Some of these results are doubtful; see the notes after them.", "structure": {"cell": {"a": 10.219, "c": 10.647}, "sites": [["Bi", "18f", 0.0488, 0.2577, 0.2023], ["Sc", "3a", 0, 0, 0], ["Sc", "3b", 0, 0, 0.5], ["O", "18f", 0.0213, 0.1723, 0.8767], ["O", "18f", 0.0533, 0.1965, 0.3928]], "relaxed_in": "r²SCAN", "starting_structure": "a calculated one from the Alexandria database"}, "values": {"host_band_gap_eV": 3.46, "stable_charges": [3, 1], "further_charges_may_be_stable": true, "transition_levels": [{"charges": "+3/+1", "above_valence_band_eV": 2.18, "below_conduction_band_eV": 1.28}], "formation_energy_with_fermi_level_at_valence_band_top_eV": {"+3": -2.72, "+2": -0.24, "+1": 1.64}, "formation_energy_with_fermi_level_in_mid_gap_eV": 2.48, "growth_for_these_energies": {"favours_the_defect": "most", "chemical_potentials_from_elements_at_0_K_eV": {"Sc": -6.43}, "in_equilibrium_with": ["the phases into which the crystal would decompose, in its place", "elemental Bi", "solid Bi₂O₃ from the Materials Project", "solid Sc₂O₃ from the Materials Project"]}, "opposite_growth": {"chemical_potentials_from_elements_at_0_K_eV": {"Sc": -7.99}, "in_equilibrium_with": ["the phases into which the crystal would decompose, in its place", "O₂ gas at 1000 K and 1 bar", "solid Sc₂O₃ from the Materials Project"], "adds_to_formation_energy_eV": 1.56}, "capture_of_a_carrier": {"charge_before": 1, "captures": "hole", "zero_phonon_line_eV": 1.89, "relaxation_energy_eV": 0.74, "mean_phonon_energy_meV": null, "huang_rhys_factor": null, "classical_barrier_to_nonradiative_capture_eV": null, "emission_peak_if_radiative_eV": 1.15, "emission_width_at_300_K_eV": 0.51}}, "ground_state": {"method": "r²SCAN", "program": "our DFT code", "energy_above_hull_meV_per_atom": 59, "magnetic_order": "none"}, "notes_on_the_results": {"notes": ["Aligned by the mean electrostatic potential, HSE06's valence-band top lies 0.45 eV below r²SCAN's, and its conduction-band bottom 0.22 eV above r²SCAN's, whose gap is 2.79 eV with the supercell's settings. These values leave out spin–orbit coupling, which narrows the ground state's gap by 0.24 eV. Unless it is said below, a deep level stays put while those edges move, so its depth changes by that edge's shift.", "The formation energies and levels are from single points in our DFT code with r²SCAN, at the same k-point, on the structures that VASP relaxed: the perfect cell's and the defect's at charges of +3, +2 and +1. The elements' energies are our DFT code's too, as the chemical potentials are. The structures, the spins, the orbitals that decide which states count, the band masses and the relaxation that follows a capture are VASP's. So are r²SCAN's own gap and band edges above, and the energy by which the perfect crystal traps a carrier, which therefore compares only roughly with the energies here.", "The level (+3/+1) takes more than one electron at once (negative U), and there the charge +2 lies 0.29 eV higher. It isn't known whether the defect can turn negative.", "At a charge of +3, it has 6 O at 2.07 to 2.18 Å. At a charge of +1, it has 5 O at 1.99 to 2.20 Å, and one Bi atom has moved 1.3 Å away from it.", "These energies put the crystal 59 meV per atom above its competing phases of other formulas, so it is taken as level with them, which narrows the chemical potentials' range or fixes them. From its element at 0 K, whatever else that would form, it costs 6.43 eV less.", "At a charge of +1 the defect can capture a hole from the valence-band top, which frees 1.89 eV. The atoms then rearrange, by 30.9 amu^½ Å in mass-weighted distance, and give 0.74 eV to phonons, so the emission peaks at 1.15 eV. Of that relaxation, 0.28 eV is the correction for the cell's size, mostly for the ions' polarisation beyond it. The motion and its forces are only those within the cell. An atom moves by 1.5 Å or more, so that distance is too long if a like site lies nearer. By the forces that set off that motion, the phonons' mean energy is 42 meV, and so the Huang–Rhys factor is 17. That makes the band 0.42 eV wide at half its height in the cold, and 0.51 eV at 300 K. The two states' parabolas cross 0.45 eV up, which is the classical barrier to capture without light. Any error in HSE06's gap passes into these energies. This capture is at the level (+2/+1), 1.89 eV above the valence-band top and 1.57 eV below the conduction-band bottom. That isn't among the levels above, since the state at a charge of +2 misses being stable by 0.29 eV where it comes nearest. In that state, with one unpaired electron and 62% of the atoms' spin on one Bi, it has 6 O at 2.03 to 2.32 Å, and one Bi atom has moved 0.8 Å away from it. One pair of parabolas doesn't describe so long a move, so the phonons' energy, the Huang–Rhys factor and the barrier can't be trusted. The hole is taken from its band's edge, though by this method it first traps itself in this crystal, by 0.35 eV, which would lower the zero-phonon line by as much. In our tests in GaN, this method's emission peaks were 0.15 to 0.9 eV too low.", "These further numbers aren't settled. With a calculated band mass of 1.2 free-electron masses, a hydrogen-like model would bind the electron at a charge of 0 by roughly 0.019 eV.", "No charge more negative than +1 was calculated. The defect may rearrange again to take more carriers, so which of those are stable isn't known.", "These numbers aren't settled, and are only for information. With the Fermi level at the valence-band top, the formation energy came out at 5.08 eV or less at a charge of 0. A bound isn't a run's energy, but that of the next charge with a weakly bound carrier added.", "O₂ is taken as no richer than at 1000 K and 1 bar, and all else is at 0 K. With the Fermi level less than 0.91 eV above the valence-band top its energy is below zero, so it would form until it had pushed the Fermi level back. No growth is in equilibrium with so unstable a crystal. Its own atoms' chemical potentials are on average 0.06 eV higher than those that are used, and one element's may be many times that, which would shift the formation energies, but not the levels.", "The remaining notes are on the crystal's structure and ground state.", "Without spin–orbit coupling, a wide gap in r²SCAN of an oxide of Bi is typically within about 10% of the measured edge of absorption."]}, "run_times": {"this_property": ["Our DFT code, r²SCAN single point (20 atoms, 54 k-points): 15 s on 4 vCPUs (Intel Xeon 6975P-C).", "Our DFT code, HSE06 single point with band energies (20 atoms, 54 k-points, bands at 1 k-point): 1.8 min on 16 vCPUs (AMD EPYC).", "Our DFT code, r²SCAN single point with band energies (20 atoms, 81 k-points, bands at 4 k-points): 17 s on 4 vCPUs (AMD EPYC).", "Our DFT code, r²SCAN DFPT Γ-point phonons, permittivity and Born charges with their ground state (20 atoms, 54 k-points, further k-points of its own for the field's response): 67 s on 16 vCPUs (AMD EPYC).", "pydefect, finite-size charge corrections, 13 runs: 2 to 3 s each on 4 vCPUs (AMD EPYC), summing to 34 s.", "Our DFT code, r²SCAN single point, 4 runs (1 k-point): from 25 s (60 atoms) to 2.1 min (61 atoms, spin-polarised, charged cell) on 4 vCPUs (Intel Xeon), summing to 3.8 min.", "Its runs, timed or not, include those on the perfect crystal, and any on an element, but not those behind its hull of competing phases."]}}